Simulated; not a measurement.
{"material": "amorphous SiO₂/largely crystalline HfO₂ with an oxide layer of 50% Sm and 50% V", "family": "dipole layers between amorphous silica and largely crystalline hafnia", "design": {"dopant": "Sm", "codopant": "V", "share": 50}, "added_cations_1e14_per_cm2": {"Sm": 3.63, "V": 3.63}, "method": "Learned potentials made this structure. NEP89 quenched the two films, and PET-MAD relaxed them, and then, with every mass set to 25 u, melted the middle of the stack at 5000 K, held it at 3200 K for 4.5 ps, cooled it to 1400 K in 9 ps and then to 100 K, and relaxed it. r²SCAN in our DFT code at 500 eV (PAW, Γ point, dipole correction) then relaxed it for up to 12 steps, towards 0.12 eV/Å. Atoms tagged 0 stayed where the potentials put them, and those tagged 2 moved as one body. The undoped stacks' and crystalline oxides' values were calculated beforehand in our DFT code, with the same PAW files. A threshold shift is the vacuum step of a blank, which is the same stack with a layer of HfO₂, less this stack's. The learned potential is poor for open 4f shells, so it melted Y in place of Sm, and only the DFT relaxation tells the two apart. There Sm is trivalent, with its 4f electrons held in the core, so their levels are left out of the gap.", "check_against_measurements": "This method missed its check: for six elements, differences between mean shifts were 0.32 V off, where 0.25 was allowed and predicting no change gives 0.44. That supports a large change's direction, and not its size. The other quantities are unchecked. No measured shift was compared for Sm. No measured shift was compared for V.", "limits": "There is no silicon channel, gate metal or fixed charge, and the layer was put at the interface by hand. The potentials have no explicit long-range electrostatics. PET-MAD's energies favour large dipoles more than r²SCAN's do, so it probably exaggerates differences between layers. The slab's free faces can set its gap. The melt's height is fixed by an assumed volume for each oxide, which the added thickness mostly repeats.", "note": "This is one small glass. Its step scatters from glass to glass by 0.6 to 1.2 V, depending on the layer, so only the mean of many is a prediction. A state's shares are as our DFT code divides it among the atoms, and another division would give other shares.", "caution": "Some of these results are doubtful; see the notes after them.", "zero_of_the_shifts": "The blank only adds HfO₂ to HfO₂, which should shift nothing, yet its vacuum step lies 0.26 ± 0.05 V from that of the stack with no layer, for an unknown cause. So the zero of these shifts is unsure by about that much, and those from the blank were mostly more negative than the measured ones. This layer's mean shift is negative from the blank and positive from the stack with no layer, so the calculation doesn't show which way it moves a threshold.", "threshold_shift_of_all_cells_V": {"mean": -0.241, "standard_error": 0.066, "cells": 127, "mean_from_the_stack_with_no_layer": 0.026}, "r2SCAN": {"vacuum_step_hafnia_less_silica_eV": -0.736, "slab_gap_eV": 1.305, "highest_filled_state_shares": {"Si": 0.0, "O": 0.94, "Hf": 0.05, "Sm": 0.0, "V": 0.01}, "lowest_empty_state_shares": {"Si": 0.02, "O": 0.27, "Hf": 0.0, "Sm": 0.0, "V": 0.7}, "threshold_shift_V": -0.66, "largest_force_left_eV_per_angstrom": 0.084, "dopants": {"Sm": {"effective_coordination_number": 5.04, "oxygen_bond_angstrom": 2.319, "share_of_its_oxygens_on_Si": 0.36, "share_of_its_oxygens_on_Hf": 0.5}, "V": {"effective_coordination_number": 3.85, "oxygen_bond_angstrom": 1.714, "share_of_its_oxygens_on_Si": 0.33, "share_of_its_oxygens_on_Hf": 0.4}}, "Si_O_Si_bridges": 42, "oxygens_on_one_Si": 12, "O_O_bonds": 0}, "structure_from_the_learned_potentials": {"cell_angstrom": [10.5, 10.5, 30.0], "elements": "Si O O Si O O O O O O O O O O Si O O O O Si O Si O Si O O O Si O O Si O Si Si O O O O O Si O O Si Si Si Si Si O O O O O O Si Si O O O Si Si Si Si O O O O O O Si Si O O O O Hf O O Hf Hf O O Hf O O O O O Hf Hf O O Hf Hf O O Hf O O O O O Hf O O O Hf Hf Hf O O Hf O O O Hf O O O O O O O O Hf O Hf Hf Hf Hf O O O O O O O O Hf Hf Hf Hf O O O Sm O O O O O O Sm O O O O O O V O V O O O Sm V V Sm", "tags": "100111110011010010000000101011011001100100010100000110010011110011111001221221222221111112221121211121212221121212221122112211212111221212221111111111111111111111111111", "positions_angstrom": [[5.825, 5.667, 10.037], [6.033, 1.217, 6.482], [3.886, 8.082, 8.798], [4.559, 5.337, 12.723], [3.12, 2.639, 15.234], [9.757, 7.147, 11.521], [9.701, 0.525, 10.199], [6.714, 4.354, 10.432], [4.447, 2.524, 8.209], [1.002, 2.716, 5.445], [4.086, 7.762, 15.999], [8.093, 2.22, 11.6], [8.086, 0.843, 8.168], [1.409, 7.712, 9.916], [3.244, 1.565, 8.738], [6.092, 9.52, 8.014], [1.495, 5.986, 11.945], [9.304, 9.105, 8.217], [6.905, 5.936, 6.211], [1.547, 9.244, 6.049], [5.449, 5.414, 8.461], [9.769, 4.477, 8.678], [0.288, 3.91, 7.578], [2.596, 6.413, 6.172], [4.429, 6.731, 13.647], [10.462, 9.365, 5.77], [7.78, 9.434, 10.267], [6.982, 0.121, 7.184], [3.269, 4.446, 13.158], [4.58, 5.613, 11.126], [2.14, 1.703, 6.06], [2.761, 1.897, 12.73], [6.593, 8.634, 11.011], [4.805, 9.402, 8.985], [7.857, 9.764, 6.116], [8.956, 3.367, 9.487], [5.838, 4.484, 13.197], [8.753, 5.523, 7.988], [1.642, 5.239, 5.574], [1.806, 1.37, 11.511], [5.622, 3.816, 6.309], [9.032, 7.354, 6.153], [8.516, 5.862, 6.424], [8.955, 6.096, 12.519], [4.952, 2.414, 6.658], [9.503, 1.291, 11.621], [9.152, 8.893, 6.582], [4.192, 6.049, 6.153], [2.104, 0.169, 5.508], [2.278, 7.878, 5.467], [9.487, 4.816, 5.563], [2.654, 1.836, 10.201], [9.233, 0.426, 12.96], [5.515, 5.344, 6.825], [2.284, 7.912, 8.549], [5.241, 9.409, 10.522], [2.138, 6.531, 7.727], [2.01, 1.713, 7.696], [8.716, 10.225, 9.23], [0.574, 6.568, 10.685], [2.64, 3.054, 13.804], [8.102, 3.666, 10.831], [3.814, 0.082, 8.576], [1.738, 9.137, 7.653], [0.168, 5.366, 9.718], [0.248, 2.511, 16.984], [6.557, 7.094, 10.359], [0.371, 2.19, 11.65], [3.227, 7.404, 14.681], [0.465, 4.179, 5.988], [3.65, 2.209, 5.71], [6.665, 8.836, 12.585], [7.345, 10.129, 24.488], [2.097, 3.118, 24.506], [3.867, 8.805, 17.897], [2.097, 10.122, 24.494], [4.54, 6.615, 24.555], [2.034, 8.43, 20.426], [5.969, 3.118, 23.014], [9.784, 3.122, 24.552], [7.344, 3.125, 24.482], [0.724, 10.123, 23.022], [9.786, 6.625, 24.546], [5.734, 9.043, 18.21], [6.094, 10.174, 20.9], [6.288, 1.744, 16.102], [8.068, 9.83, 18.724], [5.719, 3.076, 17.513], [7.282, 5.045, 20.273], [2.096, 6.625, 24.504], [4.54, 3.112, 24.55], [0.726, 3.124, 23.031], [10.296, 6.361, 19.221], [6.699, 3.114, 20.887], [10.109, 4.872, 22.736], [2.505, 1.729, 16.93], [2.133, 8.37, 22.542], [6.304, 9.956, 15.141], [6.428, 1.457, 18.584], [3.817, 2.868, 17.791], [7.381, 8.372, 22.537], [7.235, 8.548, 20.341], [10.108, 8.374, 22.73], [3.277, 9.948, 19.732], [2.136, 4.875, 22.549], [8.639, 8.373, 24.119], [3.389, 1.365, 24.127], [7.357, 1.24, 20.397], [1.077, 6.552, 20.893], [7.383, 4.88, 22.533], [2.657, 1.327, 20.506], [4.54, 10.115, 24.552], [8.688, 9.923, 21.008], [9.786, 10.123, 24.545], [8.636, 1.373, 24.116], [7.38, 1.373, 22.53], [10.003, 6.727, 17.24], [9.184, 4.549, 19.572], [10.108, 1.376, 22.732], [4.853, 1.366, 22.731], [5.912, 4.398, 15.822], [6.361, 4.605, 18.62], [4.858, 4.869, 22.739], [3.388, 8.365, 24.128], [0.046, 10.366, 17.478], [9.96, 10.21, 19.511], [8.636, 4.872, 24.119], [6.852, 10.419, 17.122], [5.97, 10.118, 23.02], [1.055, 3.082, 20.885], [7.817, 6.107, 15.528], [1.591, 1.608, 18.847], [2.133, 1.377, 22.542], [4.856, 8.366, 22.737], [1.001, 10.254, 20.932], [7.346, 6.624, 24.498], [9.753, 8.2, 14.786], [0.727, 6.623, 23.027], [5.975, 6.619, 23.024], [3.392, 4.866, 24.132], [0.101, 3.13, 19.115], [1.176, 4.829, 18.783], [0.405, 8.388, 19.237], [1.096, 3.692, 13.897], [7.294, 1.135, 14.175], [2.115, 6.16, 14.839], [8.49, 6.963, 19.907], [10.094, 5.85, 13.734], [6.153, 6.704, 20.872], [7.948, 3.399, 14.438], [8.935, 4.676, 11.765], [6.365, 7.954, 14.497], [3.258, 10.458, 16.98], [9.234, 1.674, 19.594], [7.544, 6.39, 13.167], [7.818, 8.461, 16.54], [2.429, 8.572, 14.001], [8.579, 0.694, 15.911], [1.223, 5.384, 13.576], [3.729, 2.918, 20.561], [6.991, 4.718, 14.595], [0.9, 0.693, 15.121], [3.138, 7.36, 19.139], [1.478, 10.339, 11.753], [0.607, 9.599, 13.562], [8.974, 7.364, 16.037], [10.226, 0.983, 16.306], [2.706, 4.771, 20.373]]}, "structure_after_r2SCAN": {"cell_angstrom": [10.5, 10.5, 30.0], "elements": "Si O O Si O O O O O O O O O O Si O O O O Si O Si O Si O O O Si O O Si O Si Si O O O O O Si O O Si Si Si Si Si O O O O O O Si Si O O O Si Si Si Si O O O O O O Si Si O O O O Hf O O Hf Hf O O Hf O O O O O Hf Hf O O Hf Hf O O Hf O O O O O Hf O O O Hf Hf Hf O O Hf O O O Hf O O O O O O O O Hf O Hf Hf Hf Hf O O O O O O O O Hf Hf Hf Hf O O O Sm O O O O O O Sm O O O O O O V O V O O O Sm V V Sm", "tags": "100111110011010010000000101011011001100100010100000110010011110011111001221221222221111112221121211121212221121212221122112211212111221212221111111111111111111111111111", "positions_angstrom": [[5.934, 5.653, 10.01], [6.033, 1.217, 6.482], [3.886, 8.082, 8.798], [4.87, 5.235, 12.76], [3.635, 2.517, 15.116], [9.956, 7.096, 11.617], [9.78, 0.55, 10.135], [6.842, 4.345, 10.379], [4.447, 2.524, 8.209], [1.002, 2.716, 5.445], [4.455, 7.732, 15.937], [8.234, 2.214, 11.629], [8.086, 0.843, 8.168], [1.471, 7.68, 9.944], [3.244, 1.565, 8.738], [6.092, 9.52, 8.014], [1.673, 5.834, 11.891], [9.304, 9.105, 8.217], [6.905, 5.936, 6.211], [1.547, 9.244, 6.049], [5.449, 5.414, 8.461], [9.769, 4.477, 8.678], [0.288, 3.91, 7.578], [2.596, 6.413, 6.172], [4.734, 6.612, 13.666], [10.462, 9.365, 5.77], [7.824, 9.474, 10.289], [6.982, 0.121, 7.184], [3.536, 4.358, 13.121], [4.78, 5.559, 11.174], [2.14, 1.703, 6.06], [2.952, 1.815, 12.674], [6.647, 8.606, 10.986], [4.805, 9.402, 8.985], [7.857, 9.764, 6.116], [9.03, 3.328, 9.489], [6.152, 4.396, 13.259], [8.753, 5.523, 7.988], [1.642, 5.239, 5.574], [1.947, 1.391, 11.462], [5.622, 3.816, 6.309], [9.032, 7.354, 6.153], [8.516, 5.862, 6.424], [9.192, 6.016, 12.598], [4.952, 2.414, 6.658], [9.656, 1.278, 11.579], [9.152, 8.893, 6.582], [4.192, 6.049, 6.153], [2.104, 0.169, 5.508], [2.278, 7.878, 5.467], [9.487, 4.816, 5.563], [2.741, 1.971, 10.181], [9.448, 0.386, 12.896], [5.515, 5.344, 6.825], [2.284, 7.912, 8.549], [5.283, 9.381, 10.512], [2.138, 6.531, 7.727], [2.01, 1.713, 7.696], [8.743, 10.242, 9.225], [0.699, 6.49, 10.702], [2.959, 2.951, 13.775], [8.204, 3.653, 10.843], [3.814, 0.082, 8.576], [1.738, 9.137, 7.653], [0.192, 5.36, 9.703], [0.983, 2.568, 16.888], [6.659, 7.092, 10.272], [0.51, 2.192, 11.636], [3.564, 7.35, 14.635], [0.465, 4.179, 5.988], [3.65, 2.209, 5.71], [6.738, 8.7, 12.559], [8.23, 10.192, 24.423], [2.982, 3.18, 24.44], [4.474, 8.849, 17.819], [2.982, 10.185, 24.428], [5.425, 6.677, 24.489], [2.801, 8.484, 20.377], [6.854, 3.181, 22.949], [10.669, 3.184, 24.486], [8.229, 3.188, 24.416], [1.609, 10.186, 22.956], [10.671, 6.688, 24.48], [6.337, 9.13, 17.922], [6.95, 10.198, 20.843], [6.737, 1.843, 16.164], [8.789, 9.976, 18.704], [6.26, 3.129, 17.615], [8.091, 5.107, 20.208], [2.982, 6.688, 24.439], [5.426, 3.175, 24.484], [1.611, 3.187, 22.965], [11.097, 6.451, 19.082], [7.545, 3.182, 20.835], [10.995, 4.935, 22.671], [3.088, 1.717, 16.881], [3.018, 8.433, 22.476], [6.866, 10.062, 15.161], [7.106, 1.544, 18.606], [4.327, 2.904, 17.764], [8.266, 8.435, 22.471], [8.165, 8.616, 20.348], [10.993, 8.437, 22.665], [4.02, 9.996, 19.609], [3.021, 4.938, 22.483], [9.524, 8.436, 24.053], [4.274, 1.428, 24.062], [8.177, 1.29, 20.332], [1.842, 6.634, 20.809], [8.268, 4.943, 22.467], [3.398, 1.4, 20.418], [5.425, 10.178, 24.487], [9.608, 10.0, 20.915], [10.671, 10.186, 24.479], [9.521, 1.436, 24.05], [8.265, 1.436, 22.465], [10.63, 6.773, 17.119], [9.971, 4.624, 19.458], [10.994, 1.439, 22.666], [5.738, 1.429, 22.665], [6.266, 4.485, 15.915], [7.012, 4.675, 18.637], [5.743, 4.932, 22.674], [4.274, 8.427, 24.062], [0.629, 10.413, 17.24], [10.821, 10.351, 19.356], [9.521, 4.935, 24.054], [7.509, 10.556, 17.118], [6.856, 10.181, 22.954], [1.901, 3.116, 20.77], [8.168, 6.181, 15.67], [2.153, 1.467, 18.808], [3.018, 1.44, 22.477], [5.742, 8.429, 22.671], [1.805, 10.296, 20.869], [8.231, 6.687, 24.433], [10.096, 7.999, 14.579], [1.612, 6.686, 22.962], [6.86, 6.682, 22.959], [4.277, 4.929, 24.067], [0.875, 3.216, 19.038], [1.946, 4.905, 18.658], [1.235, 8.483, 19.08], [1.436, 3.591, 13.982], [7.593, 1.329, 14.107], [2.395, 6.14, 14.772], [9.319, 7.015, 19.811], [10.367, 5.627, 13.731], [7.019, 6.776, 20.83], [8.369, 3.567, 14.56], [9.048, 4.655, 11.762], [6.675, 8.002, 14.627], [3.78, 10.436, 16.862], [9.99, 1.777, 19.483], [7.816, 6.341, 13.299], [8.512, 8.614, 16.534], [2.831, 8.541, 13.924], [9.096, 0.968, 15.86], [1.52, 5.269, 13.558], [4.568, 2.914, 20.39], [7.33, 4.813, 14.679], [1.244, 0.767, 14.833], [3.921, 7.362, 19.137], [1.665, 10.338, 11.529], [0.915, 9.5, 13.42], [9.46, 7.361, 16.01], [10.773, 1.116, 16.154], [3.606, 4.911, 20.22]]}, "notes_on_the_results": {"known_limit": "Where our DFT code holds a lanthanide's 4f shell in the core, it uses pslibrary's PAW files with an added f projector. That projector was set by agreement with VASP, so a repeat in VASP isn't wholly independent. "}, "run_times": ["melt and quench of 2 cells with the learned potential PET-MAD, 64 runs (168 atoms): 2,203 to 5,305 s each on 4 vCPUs (AMD EPYC, Intel Xeon).", "r²SCAN relaxation in our DFT code, 128 runs (168 atoms): 153 to 782 s each on 16 vCPUs (AMD EPYC, Intel Xeon).", "HSE06 single point in our DFT code, 4 runs (168 atoms): 536 to 917 s each on 16 vCPUs (AMD EPYC)."]}